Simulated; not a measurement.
{"formula": "SrMoO4", "space_group": "P2_1/c", "property": "electronic permittivity and Born charges", "method": {"name": "HSE06 perturbation theory, with the ions held, on the structure from r²SCAN", "program": "dft", "known_error": "In our tests of HSE06 on 19 crystals without moments, the electronic permittivity was typically 2% from the measured one, and at worst 35% too low."}, "notes": ["The indices and the reflectance, at normal incidence, hold well below the gap and above the vibrations, and the polarisability is by Clausius and Mossotti's relation. A single permittivity is a mean over directions, and the single index and the reflectance follow from the mean electronic permittivity. The principal indices are listed lowest first, and the birefringence is their spread.", "Tensors have x along a and y in the plane of a and b, and a Born tensor is that of the atom at its site's listed position, with a row for each direction of the field. An element's sites are numbered in the structure's order.", "The structure's stability wasn't tested in HSE06.", "The remaining notes are on the crystal's structure and ground state.", "In a wide-gap oxide of Ti, V, Nb, Ta, Mo or W, the gap in r²SCAN is typically 0 to 15% below the measured edge of absorption, by our tests."], "structure": {"cell": {"a": 7.088, "b": 7.521, "c": 8.726, "beta": 126.66}, "sites": [["Sr", "4e", 0.1727, 0.1522, 0.2731], ["Mo", "4e", 0.3152, 0.6653, 0.1965], ["O", "4e", 0.1239, 0.6498, 0.6116], ["O", "4e", 0.1845, 0.0025, 0.7486], ["O", "4e", 0.3373, 0.6043, 0.0128], ["O", "4e", 0.392, 0.2188, 0.113]], "relaxed_in": "r²SCAN", "starting_structure": "a guess, made by putting other elements into another crystal's structure, and relaxing or resizing it with learned potentials"}, "values": {"electronic_permittivity": 3.12, "refractive_index": 1.77, "principal_refractive_indices": [1.747, 1.753, 1.803], "birefringence": 0.056, "reflectance_below_the_gap": 0.077, "electronic_polarisability_Å3_per_formula_unit": 9.23, "electronic_permittivity_tensor": [[3.25, 0, -0.01], [0, 3.07, 0], [-0.01, 0, 3.05]], "born_charges_e": [{"site": "Sr", "mean": 2.79, "tensor": [[2.83, 0.43, 0.04], [-0.07, 2.8, -0.08], [0.01, -0.21, 2.73]]}, {"site": "Mo", "mean": 3.9, "tensor": [[4.28, -0.28, -0.08], [0.01, 3.72, 0.14], [-0.08, 0.13, 3.7]]}, {"site": "O1", "mean": -1.72, "tensor": [[-1.51, -0.98, -0.39], [-0.92, -2.28, -0.45], [-0.32, -0.33, -1.36]]}, {"site": "O2", "mean": -1.69, "tensor": [[-2.0, 0.86, 0.21], [0.99, -2.17, -0.21], [0.23, -0.35, -0.91]]}, {"site": "O3", "mean": -1.65, "tensor": [[-1.83, 0.47, 1.03], [0.33, -1.11, -0.53], [0.99, -0.43, -2.01]]}, {"site": "O4", "mean": -1.63, "tensor": [[-1.76, 0.27, -0.82], [0.33, -0.96, 0.48], [-0.83, 0.52, -2.15]]}]}, "measured": ["Measured on SrMoO4 (scheelite, I41/a): refractive index 1.94 (single crystal).", "Measured on SrMoO4 (I41/a): refractive index 1.91 (at 589 nm)."], "ground_state": {"method": "r²SCAN", "program": "dft", "energy_above_hull_meV_per_atom": 53, "magnetic_order": "none"}, "notes_on_the_results": {"notes": ["The remaining notes are on the crystal's structure and ground state.", "The crystal lies 53 meV per atom above another structure of this formula, one from the Materials Project in space group I4_1/a."]}, "run_times": {"this_property": ["HSE06 single point (24 atoms, 8 k-points): 18 s on 16 vCPUs (AMD EPYC).", "HSE06 DFPT permittivity and Born charges with their ground state (24 atoms, 8 k-points): 6.7 min on 16 vCPUs (AMD EPYC).", "Together these used 1.9 vCPU-hours."]}}